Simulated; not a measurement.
{"formula": "Na3PaTi2S6", "space_group": "C2/m", "property": "relaxed structure and formation energy", "method": {"name": "r²SCAN", "program": "dft", "known_error": "On compounds of Pa to Cm in our tests, with or without rVV10, it missed over 50 measured formation enthalpies by 0.07 to 0.08 eV per atom and 147 volumes by 2.2% on average. Its competing phases and elements may have used any of our builds. Put on one zero, their energies agreed within 0.13 meV per atom in nine of ten, but about one magnetic run in fifty ended in another state."}, "notes": ["A learned potential took the relaxation's first steps, and DFT finished it. No distortion of lower symmetry was looked for, except any that an order of spins or orbitals brings, so the crystal may be unstable against one.", "The values with spin–orbit coupling rest on a further run, with no atom moved and the spins started along c. All the others leave it out. With Pa to Cm we haven't tested the coupling's effect on the formation energy against measurement, and it can differ much between functionals and between programs.", "The hull is built from a list of measured and predicted phases of these elements, in the same method. Most of those were relaxed by a learned potential and then loosely by DFT, which in a few left the potential's cell as it was.", "In our tests the cohesive energies of 22 transition metals missed by 0.4 eV per atom on average, and a compound carries its elements' errors in proportion.", "In our tests the cohesive energies of Th to Cm missed by up to 1 eV per atom.", "A label such as Na1 counts that element's sites, in the structure's order.", "Our list of phases has no other structure of this formula, so none was compared.", "Few compounds of Pa have been made, so a missing competing phase is likelier than usual.", "A partly filled 5f shell has several states in r²SCAN, and a calculation can end in one that is up to 0.1 eV per atom above the lowest, with another gap and another ranking of the magnetic orders.", "The moments on protactinium are the spins alone, without the orbital moment, which opposes the spin and is usually as large or larger. The real moments on protactinium, and their order, may be quite different, or they may vanish.", "Protactinium has no stable isotope, so this crystal is radioactive.", "Its gap is called direct or indirect in the zone of the magnetic cell, which is twice as large as the crystal's primitive cell and folds its bands. r²SCAN puts the filled 5f levels of protactinium too high and the empty ones too low, so the real gap may be much wider than r²SCAN's.", "r²SCAN can choose the wrong magnetic order, or give one to a crystal that really has none."], "structure": {"cell": {"a": 6.474, "b": 11.195, "c": 6.998, "beta": 107.85}, "sites": [["Na", "2a", 0, 0, 0], ["Na", "4g", 0, 0.3356, 0], ["Pa", "2d", 0, 0.5, 0.5], ["Ti", "4h", 0, 0.17, 0.5], ["S", "4i", 0.2262, 0, 0.7191], ["S", "8j", 0.2517, 0.1736, 0.2796]], "relaxed_in": "r²SCAN", "before_relaxation": {"source": "a calculated one from the Alexandria database", "space_group": "C2/m", "cell": {"a": 6.412, "b": 11.175, "c": 7.087, "beta": 107.58}, "sites": [["Na", "2a", 0, 0, 0], ["Na", "4g", 0, 0.3376, 0], ["Pa", "2d", 0, 0.5, 0.5], ["Ti", "4h", 0, 0.1771, 0.5], ["S", "4i", 0.2194, 0, 0.7118], ["S", "8j", 0.2493, 0.1738, 0.2783]]}}, "values": {"formation_energy_eV_per_atom": -1.668, "energy_above_hull_meV_per_atom": 19, "cohesive_energy_eV_per_atom": 4.73, "band_gap_eV": 0.35, "gap_is_direct": false, "least_direct_gap_eV": 0.41, "density_g_per_cm3": 4.05, "volume_Å3_per_atom": 20.12, "magnetic_order": "antiferromagnetic", "kind_of_order_is_decided_in_this_method": true, "net_moment_μB_per_formula_unit": 0.0, "formation_energy_with_spin_orbit_eV_per_atom": -1.672, "band_gap_with_spin_orbit_eV": 0.35, "dimensions_of_bonding": 3, "is_polar": false, "nearest_neighbours_Å": {"Ti–S": 2.55, "Pa–S": 2.68, "Na–S": 2.79}, "neighbours": {"Na1": "6 S (2 at 2.79 and 4 at 2.88 Å) [NaS₆ octahedron, angles 80 to 100°]", "Na2": "6 S (2 at 2.80, 2 at 2.87 and 2 at 2.89 Å) [NaS₆ octahedron, angles 80 to 100°]", "Pa": "6 S (2 at 2.68 and 4 at 2.69 Å) [PaS₆ octahedron, angles 87 to 93°]", "Ti": "6 S (2 at 2.55, 2 at 2.56 and 2 at 2.60 Å) [TiS₆ octahedron, angles 86 to 93°]", "S1": "2 Ti at 2.60 Å, 1 Pa at 2.68 Å and 3 Na (1 at 2.79 and 2 at 2.87 Å)", "S2": "2 Ti at 2.55 and 2.56 Å, 1 Pa at 2.69 Å and 3 Na (1 at 2.80, 1 at 2.88 and 1 at 2.89 Å)"}, "shortest_distances_of_other_pairs_Å": {"Na–Na": 3.68, "Pa–Ti": 3.69, "Ti–Ti": 3.7, "Na–Pa": 3.95, "Na–Ti": 3.96}, "lowest_mixture_of_other_formulas": [{"formula": "Na2PaS3", "space_group": "C2/m", "share_of_atoms": 0.5, "formation_energy_eV_per_atom": -1.759, "structure_is_by_analogy": true}, {"formula": "NaTiS2", "space_group": "R-3m", "share_of_atoms": 0.333, "formation_energy_eV_per_atom": -1.597, "structure_is_from": "the Materials Project"}, {"formula": "TiS", "space_group": "P-6m2", "share_of_atoms": 0.167, "formation_energy_eV_per_atom": -1.651, "structure_is_from": "the Materials Project"}], "energy_above_that_mixture_meV_per_atom": 19}, "notes_on_the_results": {"notes": ["Through its 6 S, each Na shares edges with 6 Na, 2 Pa and 4 Ti, and corners with 2 Pa and 4 Ti. Through its 6 S, Pa shares edges with 6 Na and 6 Ti, and corners with 6 Na. Through its 6 S, Ti shares edges with 6 Na, 3 Pa and 3 Ti, and corners with 6 Na.", "The formation energy is relative to bcc Na, tetragonal Pa, ω-Ti (lower in r²SCAN than its usual form) and orthorhombic S₈.", "In its magnetic order, a distortion strains the crystal by up to 0.3% and shifts atoms by up to 0.06 Å, which is averaged out in the structure that is given. Before that averaging, Ti has 6 S at 2.52 to 2.61 Å.", "Spin–orbit coupling changes the gap by at most a third, and on average narrows the direct gaps by under a third of the least one, so the bands are taken not to be inverted by it."]}, "run_times": {"relaxation_and_ground_state": ["The learned potential PET-MAD, first guess at the structure, which DFT may not use (12 atoms): 14 s on 4 vCPUs (Intel Xeon).", "r²SCAN single point, 2 runs (12 atoms): 18 s (180 k-points, light settings) and 26 s (45 k-points, spin-polarised) on 4 vCPUs (Intel Xeon).", "r²SCAN single point, 21 runs (spin-polarised): from 10 s (12 atoms, 180 k-points, light settings) to 94 s (24 atoms, 256 k-points) on 16 vCPUs, summing to 11 min.", "r²SCAN relaxation, 2 runs (spin-polarised): 48 s (24 atoms, 48 k-points, 6 steps) and 74 s (12 atoms, 180 k-points, 10 steps) on 16 vCPUs (Intel Xeon).", "r²SCAN single point, 3 runs (24 atoms, spin-polarised, light settings): from 46 s (80 k-points) to 1.7 min (90 k-points) on 16 vCPUs (Intel Xeon), summing to 3.8 min.", "r²SCAN single point with band energies, 3 runs (24 atoms, spin-polarised): from 27 s (32 k-points, bands at 13 k-points) to 2.7 min (256 k-points, bands at 184 k-points) on 16 vCPUs (Intel Xeon), summing to 5.2 min.", "r²SCAN+SOC single point with band energies, 2 runs (24 atoms, 32 k-points): 78 s (with a search for the band edges over many further k-points) and 1.9 min (bands at 13 k-points) on 16 vCPUs (Intel Xeon).", "Together these used 6.7 vCPU-hours."]}}